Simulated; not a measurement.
{"formula": "Sc2FePtC", "space_group": "P4/mmm", "property": "magnetic moments under pressure", "method": {"name": "r²SCAN, from cells of slightly less and more volume with the shape and atoms relaxed, at 0 K", "program": "dft", "known_error": "In our tests of r²SCAN on three strongly magnetic metals, the net moment's fall with pressure was within 12% of the measured one in two of them, but three times too small in YFe₂, and in 29 crystals whose d ln m/d ln V was 1 or more, another meta-GGA found no magnetic order in half, and typically differed by a factor of two in the rest."}, "notes": ["The values leave out spin–orbit coupling.", "The remaining notes are on the crystal's structure and ground state.", "r²SCAN puts the magnetic metals Cr, Fe and Co too low in energy beside many of their compounds, so one that has been made can seem unstable, most of all where that element is among its competing phases.", "r²SCAN can give a metal moments that are too large, or that the real one lacks, and can choose the wrong order."], "values": {"log_moment_slope_with_log_volume": 1.29, "hydrostatic_bulk_modulus_GPa": 138}, "structure": {"cell": {"a": 4.542, "c": 3.643}, "sites": [["Sc", "2e", 0, 0.5, 0.5], ["Fe", "1a", 0, 0, 0], ["Pt", "1c", 0.5, 0.5, 0], ["C", "1b", 0, 0, 0.5]], "relaxed_in": "r²SCAN", "starting_structure": "a calculated one from the Alexandria database"}, "ground_state": {"method": "r²SCAN", "program": "dft", "energy_above_hull_meV_per_atom": 55, "magnetic_order": "antiferromagnetic"}, "notes_on_the_results": {"notes": ["With 2% less and more volume (steps of 0.02 in ln V), and the shape and atoms relaxed, in the same magnetic order, the pressure changes by +2.87 and −2.64 GPa, which is a bulk modulus of 138 GPa. Each 1% of volume changes a by 0.36% and c by 0.28%.", "The integral of the spin density's size, which is 0.56 μB per atom, changes by −2.63% when squeezed and by +2.53% when stretched, so d ln m/d ln V is 1.29."]}, "run_times": {"this_property": ["r²SCAN relaxation in a fixed cell, 5 runs (10 atoms, 576 k-points, spin-polarised, 1 step): 14 to 22 s each on 16 vCPUs, summing to 82 s."]}}